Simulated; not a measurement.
{"subject": "Diffusion of P along the coincidence interface of Mo(110) with β-Si3N4(0001)", "series": ["Solutes and the host's own atoms diffusing along the coincidence interface of Mo(110) with β-Si3N4(0001), in which the moving element changes", "Diffusion of P along interfaces of Mo (bcc), in which the liner or cap changes"], "method": "Plane-wave PAW r²SCAN, at a cutoff of 510 eV, with no spin–orbit coupling, zero-point energy, tunnelling or entropy. The periodic cell has 202 sites and one defect, 7.7 Å from its images. Its size is fixed, as are the atoms at its second interface, 13.0 Å away through the Mo and 12.1 Å on the other side. The perfect crystal's cell has 128 sites, and meshes that are about as dense. A learned potential proposed the defect's forms and the hops between them, some of several atoms at once, from 4.5 Å into the Mo, where heights are negative, to 1.0 Å beyond the interface. The guest wasn't tried on the sites of the Si3N4 or inside that, where it may lie lower. An optimiser of ours then relaxed on r²SCAN's forces the forms that might be lowest, and the forms and saddles of the lowest routes, aiming at 0.03 eV/Å, on 3 k-points and with a Gaussian smearing of 0.25 eV. Those runs had no spin. It passed by those of the host's hops that the potential, corrected by the case's DFT results, put about 0.3 eV or more under their route's top. For some lesser hop it found only a path that stays under the route's top, and no saddle. Hops in which atoms pass from site to site in a ring round the cell were left out. Each relaxed hop was traced from end to end, in steps that move no atom by more than about 1 Å, so a short one may have no points but its ends and its top. No frequencies were calculated. Each energy is a single point on 24 k-points, with a search for lower electronic states, extrapolated from a smearing of 0.15 eV. There the program solves a few k-points and interpolates to the rest, and the search's trials take a coarser mesh. The other methods are such single points on r²SCAN's deciding structures, on 24 k-points, scaled to their own volume of Mo: PBEsol (480 eV, lengths × 0.9932) and RPBE (480 eV, lengths × 1.008). Lengths, charges and moments are r²SCAN's. A route is a chain of hops that carries P on without end, at least partly along the named direction, and its migration barrier is its highest point over that defect's lowest form. A guest and its vacancy or extra atom travel together, within about half the cell's width, so routes on which they part are left out. Each activation energy counts from the lowest state in its own cell, so where the interface binds the mover it can have a higher one than the crystal and still carry more. An activation energy adds the cost of forming that defect from the lowest state of P in the same cell, with the host's atoms taken from or given to the perfect crystal.", "known_errors": "In random cases without a gap, a second search, twice as hard and on another potential, changed the easiest direction's value by 0.03 eV on average (2% of the mean value), and by over 0.1 eV in 4 of 32, and the other direction's by 0.02 eV on average (1% of the mean value), and by over 0.1 eV in 3 of 32. In tests, mostly of metals' grain boundaries, a new search in a cell of about twice the area changed the easiest direction's value by 0.15 eV on average (8% of the mean value), and by over 0.1 eV in 7 of 12, and the other direction's by 0.13 eV on average (6% of the mean value), and by over 0.1 eV in 3 of 11. One ordered boundary or interface at 0 K isn't a real one, which is more disordered and has many routes.", "lab_check": "This sort missed its lab check, of activation energies along wires' interfaces. Differences between liners or caps were off by 0.39 eV, or 128% of their measured size. Real liners and caps are often amorphous, and ours are crystals.", "clean_interface": {"method": "r²SCAN", "surface_cells_of_wire_and_partner": [15, 2], "angle_between_their_shortest_lattice_vectors_deg": 19.5, "wire_strain_percent": 0, "partner_principal_strains_percent": [3.6, 1.5], "wire_thickness_A": 13.0, "partner_thickness_A": 12.1, "wire_atoms_in_a_full_layer": 15, "wire_atoms_added_at_the_interface": 0, "wires_outer_layers": [{"atoms": 15, "spacing_from_the_partners_first_layer_A": 1.93}], "pairs_across_the_interface": {"Mo-N": {"shortest_A": 2.11, "within_2.7_A": {"pairs_per_nm2": 15.2, "mean_A": 2.3}}, "Mo-Si": {"shortest_A": 2.39, "within_3.18_A": {"pairs_per_nm2": 18.0, "mean_A": 2.68}}}, "work_of_parting_one_layer_within_the_wire_J_m2": 5.85, "found_by": "learned potentials' searches over translations and the number of the wire's atoms, with the lowest forms relaxed in r²SCAN. The orientation and termination were chosen, and the interface was kept sharp."}, "doubts": ["Some of these results are doubtful; see the notes after them."], "in_the_perfect_crystal": [{"defect": "P on a site", "searched": {"PET-MAD": {"starts": 5, "forms": 1}, "r²SCAN": {"forms": 1}}, "forms": [{"form": "A", "P": {"neighbours_A": {"Mo": [2.72, 2.72, 2.72, 2.72, 2.72, 2.72, 2.72, 2.72, 3.14, 3.14, 3.14, 3.14, 3.14, 3.14]}, "next_atom_beyond_those_A": 4.45, "Voronoi_volume_A3": 15.5, "from_the_nearest_Mo_site_A": 0.0, "Bader_charge_e": -1.04}, "over_the_lowest_form_eV": {"r²SCAN": 0.0}}], "lowest_form_over_the_lowest_state_of_P_here_eV": {"r²SCAN": 0.0, "PBEsol": 0.0, "RPBE": 0.0}}, {"defect": "P in place of Mo, with one Mo vacancy", "searched": {"PET-MAD": {"starts": 25, "forms": 6, "paths": 16}, "r²SCAN": {"forms": 2, "paths": 2}}, "forms": [{"form": "A", "P": {"neighbours_A": {"Mo": [2.65, 2.65, 2.66, 2.78, 2.78, 2.79, 2.88, 2.99, 2.99, 3.0, 3.25, 3.25, 3.25]}, "next_atom_beyond_those_A": 4.29, "Voronoi_volume_A3": 17.2, "from_the_nearest_Mo_site_A": 0.19, "Bader_charge_e": -0.99}, "emptiest_Mo_site_before_it_was_emptied": {"neighbours_A": {"Mo": [2.73, 2.73, 2.73, 2.73, 2.73, 2.73, 2.73, 2.73, 3.15, 3.15, 3.15, 3.15, 3.15, 3.15]}, "next_atom_beyond_those_A": 4.46, "Voronoi_volume_A3": 15.6}, "nearest_atom_to_that_site_now_A": 2.54, "P_to_that_A": 2.54, "over_the_lowest_form_eV": {"r²SCAN": 0.0}}, {"form": "B", "P": {"neighbours_A": {"Mo": [2.66, 2.66, 2.66, 2.66, 2.76, 2.76, 2.77, 2.77, 3.12, 3.13, 3.13, 3.13, 3.23]}, "next_atom_beyond_those_A": 4.37, "Voronoi_volume_A3": 15.7, "from_the_nearest_Mo_site_A": 0.08, "Bader_charge_e": -1.08}, "emptiest_Mo_site_before_it_was_emptied": {"neighbours_A": {"Mo": [2.73, 2.73, 2.73, 2.73, 2.73, 2.73, 2.73, 2.73, 3.15, 3.15, 3.15, 3.15, 3.15, 3.15]}, "next_atom_beyond_those_A": 4.46, "Voronoi_volume_A3": 15.6}, "nearest_atom_to_that_site_now_A": 2.7, "P_to_that_A": 3.07, "over_the_lowest_form_eV": {"r²SCAN": 0.15}}], "lowest_form_over_the_lowest_state_of_P_here_eV": {"r²SCAN": 2.67, "PBEsol": 2.69, "RPBE": 2.44}, "main_hops": [{"hop": 1, "between_forms": ["A", "A"], "atoms_that_move_A": [["P", 2.36]], "P_at_the_top": {"neighbours_A": {"Mo": [2.58, 2.58, 2.58, 2.58, 2.58, 2.59]}, "next_atom_beyond_those_A": 3.43, "Voronoi_volume_A3": 18.7, "Bader_charge_e": -0.85}, "top_over_its_two_ends_eV": {"r²SCAN": [0.28, 0.28]}, "top_over_the_lowest_form_eV": {"r²SCAN": 0.28}}, {"hop": 2, "between_forms": ["A", "B"], "atoms_that_move_A": [["Mo", 2.67]], "Mo_at_the_top": {"neighbours_A": {"Mo": [2.62, 2.62, 2.72, 2.73, 2.74], "P": [2.62]}, "next_atom_beyond_those_A": 3.14, "Voronoi_volume_A3": 19.2, "Bader_charge_e": 0.23}, "top_over_its_two_ends_eV": {"r²SCAN": [1.37, 1.22]}, "top_over_the_lowest_form_eV": {"r²SCAN": 1.37}}], "lowest_route_in_any_direction": {"hops_in_a_repeat": 5, "repeat_A": 2.74, "highest_hop": 2, "migration_barrier_eV": {"r²SCAN": 1.37, "PBEsol": 1.21, "RPBE": 1.18}}}, {"defect": "P as an interstitial, or on a site beside an interstitial Mo atom", "searched": {"PET-MAD": {"starts": 39, "forms": 2, "paths": 25}, "r²SCAN": {"forms": 1, "paths": 1}}, "forms": [{"form": "A", "P": {"neighbours_A": {"Mo": [2.16, 2.16, 2.31, 2.31, 2.31, 2.31]}, "next_atom_beyond_those_A": 3.55, "Voronoi_volume_A3": 11.5, "from_the_nearest_Mo_site_A": 1.58, "Bader_charge_e": -1.06}, "over_the_lowest_form_eV": {"r²SCAN": 0.0}}], "lowest_form_over_the_lowest_state_of_P_here_eV": {"r²SCAN": 3.84, "PBEsol": 4.05, "RPBE": 3.55}, "main_hops": [{"hop": 1, "between_forms": ["A", "A"], "atoms_that_move_A": [["P", 1.57]], "P_at_the_top": {"neighbours_A": {"Mo": [2.19, 2.2, 2.2, 2.21, 2.74, 2.77, 2.77, 2.82]}, "next_atom_beyond_those_A": 3.64, "Voronoi_volume_A3": 12.1, "Bader_charge_e": -0.94}, "top_over_its_two_ends_eV": {"r²SCAN": [0.38, 0.38]}, "top_over_the_lowest_form_eV": {"r²SCAN": 0.38}}], "lowest_route_in_any_direction": {"hops_in_a_repeat": 2, "repeat_A": 3.15, "highest_hop": 1, "migration_barrier_eV": {"r²SCAN": 0.38, "PBEsol": 0.3, "RPBE": 0.31}}}], "at_the_interface": [{"defect": "P on a site", "searched": {"PET-MAD": {"starts": 46, "forms": 30}, "r²SCAN": {"forms": 2}}, "forms": [{"form": "A", "P": {"height_A": -1.26, "neighbours_A": {"Mo": [2.49, 2.52, 2.61, 2.64, 2.66, 2.74, 2.89, 3.06, 3.11]}, "next_atom_beyond_those_A": 3.22, "Voronoi_volume_A3": 17.0, "from_the_nearest_Mo_site_A": 0.43, "Bader_charge_e": -0.94}, "over_the_lowest_form_eV": {"r²SCAN": 0.0}}], "lowest_form_over_the_lowest_state_of_P_here_eV": {"r²SCAN": 0.0, "PBEsol": 0.0, "RPBE": 0.0}}, {"defect": "P in place of Mo, with one Mo vacancy", "searched": {"PET-MAD": {"starts": 330, "forms": 335, "paths": 519}, "r²SCAN": {"forms": 37, "paths": 21, "further_tops_looked_at": 16}}, "forms": [{"form": "A", "P": {"height_A": -1.22, "neighbours_A": {"Si": [2.43], "Mo": [2.47, 2.56, 2.57, 2.65, 2.87, 2.89, 2.97, 3.0], "N": [2.89]}, "next_atom_beyond_those_A": 3.3, "Voronoi_volume_A3": 16.9, "from_the_nearest_Mo_site_A": 0.25, "Bader_charge_e": -1.07}, "emptiest_Mo_site_before_it_was_emptied": {"height_A": -0.93, "neighbours_A": {"Mo": [2.62, 2.67, 2.67, 2.76, 2.79, 2.79], "N": [2.64]}, "next_atom_beyond_those_A": 3.09, "Voronoi_volume_A3": 16.9}, "nearest_atom_to_that_site_now_A": 2.59, "P_to_that_A": 2.66, "over_the_lowest_form_eV": {"r²SCAN": 0.0}}, {"form": "B", "P": {"height_A": -1.31, "neighbours_A": {"Mo": [2.47, 2.5, 2.57, 2.58, 2.63, 2.66, 2.87, 2.92], "N": [3.04]}, "next_atom_beyond_those_A": 3.22, "Voronoi_volume_A3": 16.0, "from_the_nearest_Mo_site_A": 0.55, "Bader_charge_e": -1.01}, "emptiest_Mo_site_before_it_was_emptied": {"height_A": -0.81, "neighbours_A": {"N": [2.15, 2.15]}, "next_atom_beyond_those_A": 2.57, "Voronoi_volume_A3": 13.9}, "nearest_atom_to_that_site_now_A": 1.9, "P_to_that_A": 3.04, "host_atoms_well_off_their_sites": 1, "over_the_lowest_form_eV": {"r²SCAN": 0.06}}, {"form": "C", "P": {"height_A": -1.28, "neighbours_A": {"Mo": [2.46, 2.46, 2.47, 2.56, 2.58, 2.73, 2.84, 2.92, 3.04], "Si": [3.1], "N": [3.14]}, "next_atom_beyond_those_A": 3.49, "Voronoi_volume_A3": 16.3, "from_the_nearest_Mo_site_A": 0.41, "Bader_charge_e": -1.01}, "emptiest_Mo_site_before_it_was_emptied": {"height_A": -0.87, "neighbours_A": {"N": [2.23, 2.56], "Si": [2.61, 2.66], "Mo": [2.72, 2.78, 2.8, 2.81, 2.84, 2.94]}, "next_atom_beyond_those_A": 3.13, "Voronoi_volume_A3": 14.8}, "nearest_atom_to_that_site_now_A": 2.09, "P_to_that_A": 3.32, "host_atoms_well_off_their_sites": 1, "over_the_lowest_form_eV": {"r²SCAN": 0.72}}, {"form": "D", "P": {"height_A": -1.15, "neighbours_A": {"Si": [2.41], "Mo": [2.48, 2.52, 2.59, 2.6, 2.62, 2.79, 2.92]}, "next_atom_beyond_those_A": 3.13, "Voronoi_volume_A3": 15.0, "from_the_nearest_Mo_site_A": 0.12, "Bader_charge_e": -1.23}, "emptiest_Mo_site_before_it_was_emptied": {"height_A": -0.91, "neighbours_A": {"N": [2.32], "Mo": [2.66, 2.7, 2.71, 2.71, 2.72, 2.83, 3.06], "Si": [2.79]}, "next_atom_beyond_those_A": 3.14, "Voronoi_volume_A3": 15.6}, "nearest_atom_to_that_site_now_A": 2.52, "P_to_that_A": 3.17, "over_the_lowest_form_eV": {"r²SCAN": 0.78}}, {"form": "E", "P": {"height_A": -1.33, "neighbours_A": {"Mo": [2.46, 2.47, 2.55, 2.61, 2.62, 2.66, 2.78, 3.03], "N": [3.07]}, "next_atom_beyond_those_A": 3.2, "Voronoi_volume_A3": 15.7, "from_the_nearest_Mo_site_A": 0.47, "Bader_charge_e": -1.04}, "emptiest_Mo_site_before_it_was_emptied": {"height_A": -1.17, "neighbours_A": {"Si": [2.48], "Mo": [2.54, 2.62, 2.65, 2.7, 2.71, 2.79, 3.01, 3.04, 3.06], "N": [3.11]}, "next_atom_beyond_those_A": 3.2, "Voronoi_volume_A3": 15.3}, "nearest_atom_to_that_site_now_A": 2.39, "P_to_that_A": 3.13, "over_the_lowest_form_eV": {"r²SCAN": 0.83}}, {"form": "F", "P": {"height_A": -1.26, "neighbours_A": {"Mo": [2.43, 2.44, 2.49, 2.62, 2.64, 2.74, 2.82], "Si": [2.92]}, "next_atom_beyond_those_A": 3.12, "Voronoi_volume_A3": 17.2, "from_the_nearest_Mo_site_A": 0.43, "Bader_charge_e": -0.92}, "emptiest_Mo_site_before_it_was_emptied": {"height_A": -1.04, "neighbours_A": {"N": [2.29], "Mo": [2.62, 2.62, 2.7, 2.71, 2.8, 2.94, 2.98, 3.04], "Si": [2.67, 2.74]}, "next_atom_beyond_those_A": 3.2, "Voronoi_volume_A3": 15.0}, "nearest_atom_to_that_site_now_A": 2.17, "P_to_that_A": 2.67, "over_the_lowest_form_eV": {"r²SCAN": 1.5}}], "lowest_form_over_the_lowest_state_of_P_here_eV": {"r²SCAN": 1.03, "PBEsol": 1.04, "RPBE": 0.88}, "main_hops": [{"hop": 1, "between_forms": ["F", "C"], "atoms_that_move_A": [["Mo", 3.08]], "Mo_at_the_top": {"height_A": -1.35, "neighbours_A": {"N": [2.32, 3.02], "Mo": [2.43, 2.51, 2.72, 2.81, 2.9], "Si": [2.58, 2.87], "P": [2.93]}, "next_atom_beyond_those_A": 3.33, "Voronoi_volume_A3": 16.5, "Bader_charge_e": 0.29}, "top_over_its_two_ends_eV": {"r²SCAN": [1.24, 2.02]}, "top_over_the_lowest_form_eV": {"r²SCAN": 2.74}}, {"hop": 2, "between_forms": ["D", "E"], "atoms_that_move_A": [["P", 3.24]], "P_at_the_top": {"height_A": -1.36, "neighbours_A": {"Mo": [2.2, 2.24]}, "next_atom_beyond_those_A": 2.65, "Voronoi_volume_A3": 19.1, "Bader_charge_e": -0.77}, "top_over_its_two_ends_eV": {"r²SCAN": [1.98, 1.93]}, "top_over_the_lowest_form_eV": {"r²SCAN": 2.76}}], "lowest_route_along_[-111]": {"hops_in_a_repeat": 25, "repeat_A": {"[-111]": 13.64, "[1-12]": 7.72}, "highest_hop": 2, "migration_barrier_eV": {"r²SCAN": 2.76, "PBEsol": 2.87, "RPBE": 2.65}}, "lowest_route_along_[1-12]": {"hops_in_a_repeat": 25, "repeat_A": {"[-111]": 13.64, "[1-12]": 7.72}, "highest_hop": 2, "migration_barrier_eV": {"r²SCAN": 2.76, "PBEsol": 2.87, "RPBE": 2.65}}}, {"defect": "P as an interstitial, or on a site beside an interstitial Mo atom", "searched": {"PET-MAD": {"starts": 320, "forms": 148, "paths": 1004}, "r²SCAN": {"forms": 23, "paths": 13, "further_tops_looked_at": 15}}, "forms": [{"form": "A", "P": {"height_A": -1.3, "neighbours_A": {"Mo": [2.48, 2.54, 2.62, 2.62, 2.66, 2.69, 2.89, 3.01, 3.06]}, "next_atom_beyond_those_A": 3.26, "Voronoi_volume_A3": 16.9, "from_the_nearest_Mo_site_A": 0.48, "Bader_charge_e": -0.97}, "Mo_atom_farthest_off_a_site": {"height_A": 0.82, "neighbours_A": {"N": [2.24, 2.25, 2.34], "Mo": [2.45, 2.46], "Si": [2.69, 2.76]}, "next_atom_beyond_those_A": 2.85, "Voronoi_volume_A3": 14.3, "from_the_nearest_Mo_site_A": 2.32}, "P_to_that_A": 5.02, "host_atoms_well_off_their_sites": 1, "over_the_lowest_form_eV": {"r²SCAN": 0.0}}, {"form": "B", "P": {"height_A": 0.66, "neighbours_A": {"Mo": [2.31, 2.44, 2.49], "Si": [2.46, 2.5], "N": [2.52]}, "next_atom_beyond_those_A": 2.79, "Voronoi_volume_A3": 15.4, "from_the_nearest_Mo_site_A": 2.17, "Bader_charge_e": -0.7}, "over_the_lowest_form_eV": {"r²SCAN": 1.02}}, {"form": "C", "P": {"height_A": -1.55, "neighbours_A": {"Mo": [2.21, 2.29, 2.36, 2.52, 2.55, 2.59, 2.8, 2.84]}, "next_atom_beyond_those_A": 3.17, "Voronoi_volume_A3": 13.2, "from_the_nearest_Mo_site_A": 0.82, "Bader_charge_e": -1.01}, "Mo_atom_farthest_off_a_site": {"height_A": 0.11, "neighbours_A": {"P": [2.21], "N": [2.23, 2.28], "Mo": [2.28]}, "next_atom_beyond_those_A": 2.79, "Voronoi_volume_A3": 13.6, "from_the_nearest_Mo_site_A": 1.41}, "P_to_that_A": 2.21, "host_atoms_well_off_their_sites": 1, "over_the_lowest_form_eV": {"r²SCAN": 1.02}}, {"form": "D", "P": {"height_A": -1.28, "neighbours_A": {"Mo": [2.25, 2.28, 2.35, 2.5, 2.56, 2.65, 2.94], "Si": [2.82], "N": [2.83]}, "next_atom_beyond_those_A": 3.39, "Voronoi_volume_A3": 14.0, "from_the_nearest_Mo_site_A": 0.72, "Bader_charge_e": -0.94}, "Mo_atom_farthest_off_a_site": {"height_A": 0.02, "neighbours_A": {"N": [2.2, 2.29], "Mo": [2.32, 2.34]}, "next_atom_beyond_those_A": 2.75, "Voronoi_volume_A3": 14.2, "from_the_nearest_Mo_site_A": 1.27}, "P_to_that_A": 4.19, "host_atoms_well_off_their_sites": 2, "over_the_lowest_form_eV": {"r²SCAN": 1.54}}, {"form": "E", "P": {"height_A": -1.59, "neighbours_A": {"Mo": [2.2, 2.28, 2.39, 2.5, 2.57, 2.65, 2.77]}, "next_atom_beyond_those_A": 3.07, "Voronoi_volume_A3": 13.3, "from_the_nearest_Mo_site_A": 0.73, "Bader_charge_e": -1.0}, "Mo_atom_farthest_off_a_site": {"height_A": -0.12, "neighbours_A": {"N": [1.92], "P": [2.2], "Mo": [2.42, 2.45]}, "next_atom_beyond_those_A": 2.7, "Voronoi_volume_A3": 13.8, "from_the_nearest_Mo_site_A": 1.52}, "P_to_that_A": 2.2, "host_atoms_well_off_their_sites": 1, "over_the_lowest_form_eV": {"r²SCAN": 2.71}}, {"form": "F", "P": {"height_A": -1.62, "neighbours_A": {"Mo": [2.22, 2.28, 2.32, 2.48, 2.57, 2.67]}, "next_atom_beyond_those_A": 2.9, "Voronoi_volume_A3": 12.9, "from_the_nearest_Mo_site_A": 0.67, "Bader_charge_e": -0.99}, "Mo_atom_farthest_off_a_site": {"height_A": -0.31, "neighbours_A": {"P": [2.22], "N": [2.29], "Mo": [2.3, 2.38], "Si": [2.43]}, "next_atom_beyond_those_A": 2.85, "Voronoi_volume_A3": 13.9, "from_the_nearest_Mo_site_A": 1.65}, "P_to_that_A": 2.22, "host_atoms_well_off_their_sites": 2, "over_the_lowest_form_eV": {"r²SCAN": 2.86}}], "lowest_form_over_the_lowest_state_of_P_here_eV": {"r²SCAN": 0.7, "PBEsol": 0.73, "RPBE": 0.87}, "main_hops": [{"hop": 1, "between_forms": ["B", "D"], "atoms_that_move_A": [["P", 2.07], ["Mo", 1.47], ["Mo", 1.27]], "P_at_the_top": {"height_A": -0.07, "neighbours_A": {"Mo": [2.22, 2.33, 2.5, 2.81], "Si": [2.39, 2.73], "N": [2.59]}, "next_atom_beyond_those_A": 2.87, "Voronoi_volume_A3": 15.8, "Bader_charge_e": -0.76}, "top_over_its_two_ends_eV": {"r²SCAN": [1.63, 1.12]}, "top_over_the_lowest_form_eV": {"r²SCAN": 2.65}}, {"hop": 2, "between_forms": ["D", "F"], "atoms_that_move_A": [["Mo", 1.53]], "Mo_at_the_top": {"height_A": -0.66, "neighbours_A": {"Mo": [2.21, 2.47], "P": [2.22], "Si": [2.43], "N": [2.68]}, "next_atom_beyond_those_A": 2.82, "Voronoi_volume_A3": 14.3, "Bader_charge_e": 0.16}, "top_over_its_two_ends_eV": {"r²SCAN": [1.53, 0.21]}, "top_over_the_lowest_form_eV": {"r²SCAN": 3.07}}, {"hop": 3, "between_forms": ["F", "one that isn't listed"], "atoms_that_move_A": [["Mo", 1.01]], "Mo_at_the_top": {"height_A": -0.51, "neighbours_A": {"N": [2.23], "Mo": [2.37, 2.51, 2.6]}, "next_atom_beyond_those_A": 2.98, "Voronoi_volume_A3": 16.3, "Bader_charge_e": 0.42}, "top_over_the_lowest_form_eV": {"r²SCAN": 3.08}}, {"hop": 4, "between_forms": ["C", "E"], "atoms_that_move_A": [["P", 3.29], ["Mo", 1.66], ["Mo", 1.44]], "P_at_the_top": {"height_A": -1.77, "neighbours_A": {"Mo": [2.18, 2.25, 2.28, 2.33, 2.33, 2.45]}, "next_atom_beyond_those_A": 3.06, "Voronoi_volume_A3": 12.2, "Bader_charge_e": -1.02}, "top_over_its_two_ends_eV": {"r²SCAN": [2.64, 0.95]}, "top_over_the_lowest_form_eV": {"r²SCAN": 3.66}}], "lowest_route_along_[-111]": {"hops_in_a_repeat": 15, "repeat_A": {"[-111]": 13.64, "[1-12]": 7.72}, "highest_hop": 4, "migration_barrier_eV": {"r²SCAN": 3.66, "PBEsol": 3.83, "RPBE": 3.34}}, "lowest_route_along_[1-12]": {"hops_in_a_repeat": 9, "repeat_A": {"[-111]": 0.0, "[1-12]": 7.72}, "highest_hop": 3, "migration_barrier_eV": {"r²SCAN": 3.08, "PBEsol": 3.04, "RPBE": 2.82}}}], "result": {"in the perfect crystal": {"carried_in_r²SCAN_by": "P in place of Mo, with one Mo vacancy", "activation_energy_eV": {"r²SCAN": 4.04, "PBEsol": 3.91, "RPBE": 3.62}}, "along [-111]": {"carried_in_r²SCAN_by": "P in place of Mo, with one Mo vacancy", "activation_energy_eV": {"r²SCAN": 3.79, "PBEsol": 3.91, "RPBE": 3.53}}, "along [1-12]": {"carried_in_r²SCAN_by": "P as an interstitial, or on a site beside an interstitial Mo atom", "activation_energy_eV": {"r²SCAN": 3.77, "PBEsol": 3.77, "RPBE": 3.53}}, "segregation_energy_eV_negative_if_bound": {"r²SCAN": -1.64, "PBEsol": -1.39, "RPBE": -1.61}, "easiest_top_over_the_lowest_state_in_the_perfect_crystal_eV": {"r²SCAN": 2.13, "PBEsol": 2.38, "RPBE": 1.93}, "easiest_direction_less_the_perfect_crystal_eV": {"r²SCAN": -0.27, "PBEsol": -0.13, "RPBE": -0.09}, "agreement": "The methods agree on the sign. In r²SCAN, PBEsol and RPBE the activation energy is lower along the interface. They span 0.18 eV, or 67% of the largest.", "with_the_segregation_energy_counted": {"about": "That difference plus the segregation energy is the change in the activation energy of the flux of P, while it's dilute and in equilibrium with the perfect crystal. A strongly bound one soon fills its sites, and then gains less.", "easiest_direction_less_the_perfect_crystal_eV": {"r²SCAN": -1.91, "PBEsol": -1.52, "RPBE": -1.7}, "agreement": "The methods agree on the sign. In r²SCAN, PBEsol and RPBE that flux has a lower activation energy along the interface. They span 0.39 eV, or 20% of the largest."}, "log10_rates": {"about": "The common logarithm of (kT/h) exp(−E/kT), per second, with that activation energy as E. The prefactor is assumed, and entropies and correlation are left out, so it may be off by a few powers of ten.", "at_100_C": {"easiest direction": {"r²SCAN": -38.0, "PBEsol": -38.0, "RPBE": -34.8, "spread": 3.2}, "perfect crystal": {"r²SCAN": -41.7, "PBEsol": -39.9, "RPBE": -36.0, "spread": 5.7}}, "at_400_C": {"easiest direction": {"r²SCAN": -15.1, "PBEsol": -15.1, "RPBE": -13.3, "spread": 1.8}, "perfect crystal": {"r²SCAN": -17.1, "PBEsol": -16.1, "RPBE": -14.0, "spread": 3.1}}}}, "structures": {"of": "P as an interstitial, or on a site beside an interstitial Mo atom, at the interface, relaxed in r²SCAN", "cell_A": [[0.0, 7.7175, 0.0], [-13.6428, 0.0, 0.0], [-1.589, -1.1952, 25.0863]], "interface_at_z_A": 12.54, "symbols": "Si Si Si N N N N Si Si Si N N N N Si Si Si N N N N Si Si Si N N N N Mo Mo Mo Mo Mo Mo Mo Mo Mo Mo Mo Mo Mo Mo Mo Si Si Si N N N N Si Si Si N N N N Si Si Si N N N N Si Si Si N N N N Si Si Si N N N N Si Si Si N N N N Si Si Si N N N N Si Si Si N N N N Si Si Si N N N N Si Si Si N N N N Si Si Si N N N N Si Si Si N N N N Mo Mo Mo Mo Mo Mo Mo Mo Mo Mo Mo Mo Mo Mo Mo Mo Mo Mo Mo Mo Mo Mo Mo Mo Mo Mo Mo Mo Mo Mo Mo Mo Mo Mo Mo Mo Mo Mo Mo Mo Mo Mo Mo Mo Mo Mo Mo Mo Mo Mo Mo Mo Mo Mo Mo Mo Mo Mo Mo Mo Mo Mo Mo Mo Mo Mo Mo Mo Mo Mo Mo Mo Mo Mo Mo P", "lowest_form_A": [[9.63, -4.1, 22.18], [-1.19, -5.26, 22.12], [12.06, -2.25, 22.22], [11.38, -3.87, 22.22], [2.11, -6.22, 22.03], [4.59, -2.75, 22.1], [0.18, -2.31, 22.12], [2.8, -7.81, 22.19], [5.65, -1.38, 22.23], [5.24, -6.07, 22.21], [4.56, -7.69, 22.33], [8.88, -2.52, 22.06], [11.42, -6.69, 22.07], [7.01, -6.26, 22.09], [4.11, -3.5, 23.59], [1.15, -2.23, 23.54], [1.59, -5.35, 23.43], [2.31, -3.69, 23.6], [11.53, -1.48, 23.74], [9.19, -5.05, 23.57], [-0.11, -5.2, 23.43], [10.86, -7.47, 23.51], [8.02, -6.38, 23.5], [8.47, -1.66, 23.51], [9.13, -7.75, 23.43], [4.64, -5.18, 23.58], [2.15, -8.51, 23.64], [6.74, -1.38, 23.62], [0.75, -1.39, 0.42], [13.55, -6.65, 0.54], [12.49, -4.07, 0.39], [3.42, -1.67, 0.67], [2.6, -6.6, 0.42], [1.51, -4.14, 0.4], [6.21, -1.46, 0.73], [5.22, -6.84, 0.3], [4.5, -4.03, 0.4], [8.9, -1.39, 0.49], [7.96, -6.63, 0.38], [7.21, -4.07, 0.36], [11.67, -1.36, 0.4], [10.69, -6.55, 0.6], [9.84, -3.82, 0.47], [9.54, -4.19, 13.51], [-0.65, -4.28, 13.57], [12.34, -1.6, 13.46], [11.29, -4.04, 13.39], [2.1, -6.14, 13.56], [4.75, -2.74, 13.61], [0.03, -2.68, 13.77], [2.68, -7.82, 13.51], [5.69, -1.31, 13.6], [5.12, -6.09, 13.58], [4.46, -7.72, 13.65], [8.96, -2.53, 13.51], [11.4, -6.99, 13.2], [6.86, -6.37, 13.46], [4.12, -3.57, 14.93], [1.24, -2.39, 15.0], [1.73, -5.3, 15.01], [2.36, -3.71, 14.92], [11.6, -1.29, 15.0], [9.04, -4.93, 14.99], [-0.1, -5.21, 14.98], [10.81, -7.46, 14.82], [7.95, -6.3, 14.84], [8.41, -1.59, 14.87], [9.07, -7.68, 14.73], [4.72, -5.21, 15.02], [2.14, -0.91, 14.98], [6.68, -1.35, 15.04], [9.61, -4.03, 16.36], [12.42, -5.23, 16.36], [12.1, -2.21, 16.38], [11.38, -3.82, 16.3], [2.1, -6.23, 16.41], [4.58, -2.77, 16.42], [0.23, -2.38, 16.43], [2.8, -7.85, 16.42], [5.64, -1.37, 16.43], [5.27, -6.07, 16.42], [4.56, -7.68, 16.4], [8.89, -2.42, 16.35], [11.35, -6.62, 16.29], [7.03, -6.26, 16.35], [4.04, -3.62, 17.84], [1.22, -2.38, 17.86], [1.55, -5.4, 17.83], [2.27, -3.8, 17.83], [11.6, -1.37, 17.82], [9.11, -4.86, 17.81], [-0.23, -5.28, 17.8], [10.85, -7.49, 17.75], [8.04, -6.26, 17.78], [8.38, -1.58, 17.8], [9.09, -7.68, 17.74], [4.79, -5.21, 17.86], [2.28, -0.97, 17.86], [6.62, -1.4, 17.87], [9.62, -4.03, 19.26], [12.42, -5.25, 19.23], [12.09, -2.22, 19.28], [11.38, -3.84, 19.24], [2.05, -6.26, 19.24], [4.55, -2.78, 19.27], [0.22, -2.35, 19.28], [2.81, -7.85, 19.3], [5.62, -1.38, 19.31], [5.29, -6.06, 19.29], [4.57, -7.67, 19.32], [8.86, -2.44, 19.23], [11.37, -6.67, 19.21], [7.05, -6.24, 19.23], [4.04, -3.62, 20.71], [1.22, -2.36, 20.71], [1.54, -5.38, 20.65], [2.26, -3.78, 20.72], [11.57, -1.4, 20.73], [9.12, -4.9, 20.69], [-0.22, -5.26, 20.65], [10.85, -7.52, 20.65], [8.04, -6.28, 20.67], [8.37, -1.6, 20.68], [9.09, -7.71, 20.68], [4.78, -5.22, 20.73], [2.29, -8.67, 20.74], [6.61, -1.4, 20.74], [13.46, -2.76, 2.59], [12.56, -0.2, 2.66], [11.66, -5.28, 2.64], [2.56, -2.83, 2.67], [1.65, -0.22, 2.63], [0.73, -5.34, 2.69], [5.33, -2.81, 2.73], [4.39, -0.19, 2.68], [3.48, -5.38, 2.56], [8.04, -2.76, 2.72], [7.14, -7.84, 2.72], [6.23, -5.33, 2.6], [10.75, -2.72, 2.67], [9.82, -0.17, 2.67], [8.93, -5.29, 2.67], [12.55, -4.05, 4.89], [11.64, -1.48, 4.89], [10.74, -6.62, 4.9], [1.64, -4.09, 4.86], [0.74, -1.5, 4.86], [-0.18, -6.63, 4.86], [4.38, -4.09, 4.87], [3.47, -1.5, 4.87], [2.56, -6.65, 4.88], [7.12, -4.07, 4.9], [6.2, -1.49, 4.91], [5.29, -6.63, 4.87], [9.84, -4.05, 4.9], [8.92, -1.48, 4.91], [8.02, -6.62, 4.88], [11.64, -5.35, 7.12], [10.73, -2.76, 7.15], [9.83, -7.92, 7.13], [0.72, -5.37, 7.06], [-0.2, -2.8, 7.07], [12.54, -7.93, 7.1], [3.47, -5.38, 7.07], [2.55, -2.81, 7.07], [1.64, -7.94, 7.06], [6.19, -5.34, 7.12], [5.28, -2.79, 7.09], [4.38, -7.93, 7.1], [8.93, -5.34, 7.13], [8.02, -2.77, 7.14], [7.11, -7.92, 7.14], [10.71, -6.66, 9.37], [9.82, -4.06, 9.4], [8.89, -1.5, 9.46], [-0.2, -6.63, 9.31], [12.54, -4.11, 9.36], [11.62, -1.52, 9.34], [2.54, -6.66, 9.29], [1.64, -4.12, 9.23], [0.71, -1.55, 9.22], [5.29, -6.65, 9.33], [4.36, -4.08, 9.32], [3.48, -1.54, 9.26], [7.99, -6.68, 9.31], [7.08, -4.04, 9.31], [6.19, -1.51, 9.36], [9.83, -7.77, 11.68], [8.87, -5.31, 11.39], [7.94, -2.69, 11.67], [12.56, -7.96, 11.45], [11.59, -5.4, 11.73], [10.8, -2.73, 11.67], [1.66, -8.15, 11.31], [-0.0, -6.89, 13.37], [-0.02, -2.84, 11.4], [4.41, -7.91, 11.43], [3.43, -5.41, 11.49], [7.15, -7.81, 11.65], [6.2, -5.3, 11.47], [5.19, -2.86, 11.59], [0.82, -5.43, 11.57], [2.52, -2.96, 11.24]], "top_of_the_easiest_route_A": [[9.63, -4.1, 22.18], [-1.19, -5.26, 22.12], [12.06, -2.25, 22.22], [11.38, -3.87, 22.22], [2.11, -6.22, 22.03], [4.59, -2.75, 22.1], [0.18, -2.31, 22.12], [2.8, -7.81, 22.19], [5.65, -1.38, 22.23], [5.24, -6.07, 22.21], [4.56, -7.69, 22.33], [8.88, -2.52, 22.06], [11.42, -6.69, 22.07], [7.01, -6.26, 22.09], [4.11, -3.5, 23.59], [1.15, -2.23, 23.54], [1.59, -5.35, 23.43], [2.31, -3.69, 23.6], [11.53, -1.48, 23.74], [9.19, -5.05, 23.57], [-0.11, -5.2, 23.43], [10.86, -7.47, 23.51], [8.02, -6.38, 23.5], [8.47, -1.66, 23.51], [9.13, -7.75, 23.43], [4.64, -5.18, 23.58], [2.15, -8.51, 23.64], [6.74, -1.38, 23.62], [0.75, -1.39, 0.42], [13.55, -6.65, 0.54], [12.49, -4.07, 0.39], [3.42, -1.67, 0.67], [2.6, -6.6, 0.42], [1.51, -4.14, 0.4], [6.21, -1.46, 0.73], [5.22, -6.84, 0.3], [4.5, -4.03, 0.4], [8.9, -1.39, 0.49], [7.96, -6.63, 0.38], [7.21, -4.07, 0.36], [11.67, -1.36, 0.4], [10.69, -6.55, 0.6], [9.84, -3.82, 0.47], [9.56, -4.23, 13.5], [-0.63, -4.39, 13.59], [12.27, -1.61, 13.45], [11.31, -4.1, 13.38], [2.19, -6.14, 13.46], [4.51, -2.75, 13.51], [-0.02, -2.69, 13.83], [2.79, -7.78, 13.59], [5.65, -1.38, 13.55], [5.16, -6.1, 13.59], [4.51, -7.74, 13.68], [8.99, -2.56, 13.51], [11.26, -7.06, 13.13], [6.88, -6.39, 13.44], [4.08, -3.62, 14.93], [1.22, -2.45, 15.07], [1.64, -5.41, 14.92], [2.32, -3.78, 14.86], [11.6, -1.28, 15.0], [9.04, -4.96, 14.98], [-0.11, -5.21, 15.02], [10.8, -7.46, 14.81], [7.95, -6.33, 14.84], [8.4, -1.64, 14.86], [9.04, -7.72, 14.73], [4.77, -5.22, 15.03], [2.15, -0.96, 15.0], [6.63, -1.47, 14.98], [9.6, -4.05, 16.36], [12.42, -5.25, 16.35], [12.08, -2.22, 16.38], [11.37, -3.83, 16.3], [2.08, -6.26, 16.38], [4.54, -2.79, 16.39], [0.21, -2.39, 16.48], [2.78, -7.87, 16.44], [5.61, -1.4, 16.41], [5.27, -6.1, 16.43], [4.54, -7.71, 16.4], [8.87, -2.44, 16.35], [11.33, -6.63, 16.28], [7.02, -6.3, 16.35], [4.03, -3.64, 17.83], [1.21, -2.39, 17.89], [1.53, -5.42, 17.8], [2.26, -3.81, 17.81], [11.59, -1.38, 17.82], [9.1, -4.88, 17.81], [-0.24, -5.29, 17.8], [10.84, -7.5, 17.75], [8.04, -6.28, 17.78], [8.37, -1.6, 17.78], [9.08, -7.7, 17.74], [4.79, -5.23, 17.86], [2.27, -0.98, 17.87], [6.6, -1.42, 17.84], [9.61, -4.04, 19.26], [12.41, -5.26, 19.23], [12.08, -2.23, 19.28], [11.37, -3.84, 19.24], [2.05, -6.26, 19.23], [4.54, -2.79, 19.26], [0.21, -2.36, 19.3], [2.81, -7.85, 19.3], [5.61, -1.39, 19.3], [5.29, -6.07, 19.3], [4.57, -7.68, 19.32], [8.85, -2.45, 19.23], [11.36, -6.68, 19.21], [7.05, -6.25, 19.23], [4.04, -3.62, 20.71], [1.22, -2.36, 20.72], [1.54, -5.39, 20.64], [2.26, -3.78, 20.72], [11.57, -1.41, 20.73], [9.12, -4.9, 20.69], [-0.22, -5.26, 20.65], [10.84, -7.52, 20.65], [8.04, -6.29, 20.67], [8.36, -1.61, 20.67], [9.08, -7.71, 20.68], [4.78, -5.23, 20.73], [2.29, -8.68, 20.74], [6.61, -1.4, 20.73], [13.47, -2.75, 2.6], [12.57, -0.19, 2.66], [11.67, -5.28, 2.65], [2.56, -2.82, 2.68], [1.66, -0.21, 2.64], [0.74, -5.34, 2.69], [5.33, -2.8, 2.74], [4.39, -0.18, 2.68], [3.48, -5.37, 2.57], [8.04, -2.76, 2.72], [7.14, -7.83, 2.71], [6.23, -5.33, 2.6], [10.76, -2.72, 2.67], [9.83, -0.17, 2.67], [8.94, -5.29, 2.67], [12.57, -4.04, 4.89], [11.66, -1.48, 4.89], [10.76, -6.62, 4.9], [1.65, -4.07, 4.88], [0.74, -1.49, 4.87], [-0.17, -6.62, 4.88], [4.38, -4.06, 4.88], [3.47, -1.49, 4.89], [2.57, -6.64, 4.88], [7.12, -4.06, 4.9], [6.2, -1.48, 4.91], [5.28, -6.62, 4.86], [9.85, -4.04, 4.89], [8.93, -1.48, 4.9], [8.03, -6.61, 4.88], [11.65, -5.34, 7.1], [10.74, -2.76, 7.12], [9.85, -7.92, 7.12], [0.75, -5.34, 7.1], [-0.17, -2.77, 7.11], [12.57, -7.92, 7.12], [3.49, -5.33, 7.06], [2.55, -2.77, 7.12], [1.65, -7.92, 7.09], [6.21, -5.34, 7.1], [5.28, -2.77, 7.1], [4.39, -7.93, 7.1], [8.93, -5.34, 7.1], [8.03, -2.76, 7.12], [7.11, -7.92, 7.12], [10.71, -6.67, 9.34], [9.83, -4.06, 9.35], [8.9, -1.51, 9.41], [-0.24, -6.6, 9.33], [12.51, -4.09, 9.29], [11.6, -1.49, 9.39], [2.63, -6.58, 9.2], [1.66, -4.09, 9.36], [0.75, -1.49, 9.37], [5.31, -6.64, 9.32], [4.38, -4.06, 9.35], [3.47, -1.55, 9.35], [8.0, -6.7, 9.3], [7.11, -4.06, 9.27], [6.21, -1.51, 9.34], [9.84, -7.8, 11.72], [8.88, -5.32, 11.36], [8.01, -2.72, 11.65], [12.54, -7.9, 11.52], [11.55, -5.47, 11.73], [10.76, -2.75, 11.66], [1.22, -9.14, 12.46], [0.75, -5.39, 11.65], [-0.19, -3.01, 11.3], [4.36, -7.93, 11.39], [3.52, -5.45, 11.61], [2.87, -3.06, 12.03], [7.13, -7.84, 11.61], [6.26, -5.33, 11.48], [5.42, -2.91, 11.53], [15.17, -7.5, 10.97]]}, "notes_on_the_results": {"doubts": ["For P as an interstitial, or on a site beside an interstitial Mo atom, at the interface: its highest hop along [-111] moves 3 atoms at once, by 6.4 Å in all, in a cell only 7.7 Å wide, so its barrier may depend on that width."]}, "run_times": ["search for forms and paths on the learned potential PET-MAD, 26 runs (127 to 203 atoms): 2 to 3,869 s each on 8 vCPUs (AMD EPYC, Intel Xeon).", "search for forms and paths on the learned potential PET-MAD, 2 runs (201 to 203 atoms): 5,840 to 20,343 s each on 16 vCPUs (AMD EPYC, Intel Xeon).", "force constants on the learned potential PET-MAD, from which DFT's optimiser starts, 21 runs (201 to 203 atoms): 64 to 513 s each on 8 vCPUs (AMD EPYC, Intel Xeon).", "r²SCAN relaxations of forms, paths and saddles in the DFT code, 28 runs (201 to 203 atoms): 24 to 452 s each on one H100.", "r²SCAN single point, with a search for lower electronic states, in the DFT code, 26 runs (127 to 203 atoms): 33 to 57 s each on one H100.", "PBEsol stresses of the perfect crystal, for its lattice, in the DFT code (1 atoms): 5 s on 16 vCPUs (AMD EPYC).", "PBEsol single point, with a search for lower electronic states, in the DFT code, 13 runs (127 to 203 atoms): 25 to 36 s each on one H100.", "RPBE stresses of the perfect crystal, for its lattice, in the DFT code (1 atoms): 4 s on 16 vCPUs (AMD EPYC).", "RPBE single point, with a search for lower electronic states, in the DFT code, 13 runs (127 to 203 atoms): 19 to 31 s each on one H100.", "r²SCAN single point, with a search for lower electronic states, in the DFT code (202 atoms): 45 s on one H200.", "PBEsol single point, with a search for lower electronic states, in the DFT code (202 atoms): 24 s on one H200.", "RPBE single point, with a search for lower electronic states, in the DFT code (202 atoms): 27 s on one H200.", "r²SCAN relaxations of forms, paths and saddles in the DFT code, 7 runs (127 to 129 atoms): 613 to 1,036 s each on 8 vCPUs (AMD EPYC 9755).", "r²SCAN single point, with a search for lower electronic states, in the DFT code (128 atoms): 387 s on 16 vCPUs (AMD EPYC).", "PBEsol single point, with a search for lower electronic states, in the DFT code (128 atoms): 217 s on 16 vCPUs (AMD EPYC).", "RPBE single point, with a search for lower electronic states, in the DFT code (128 atoms): 160 s on 16 vCPUs (AMD EPYC)."]}